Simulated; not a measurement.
{"formula": "PaPu2O8", "space_group": "P1", "property": "effective masses", "method": {"name": "r²SCAN without spin–orbit coupling or phonons, as the bare bands' conductivity masses, averaged over each edge's carriers at 300 K", "program": "The DFT code and BoltzTraP2 26.3.1"}, "notes": ["A carrier's mass is the harmonic mean over directions.", "The distance to the next band is the least at one k-point, among the states within 0.1 eV of the edge.", "A density-of-states mass is that of one band with both spins which would hold as many carriers.", "The moments are held in their order, which a real crystal may have lost at 300 K. Another order, even of nearly the same energy, can halve or double a heavy mass.", "Values are capped at 50 mₑ. A heavier mass is only rough, and the interpolation's noise can make it far too light.", "In reality an actinide's 5f bands are much changed by spin–orbit coupling and by correlation, which are left out, so the figures for any edge that is made of them are only a rough guide.", "Coordinates of k are in the reciprocal axes of the conventional cell.", "The remaining notes are on the crystal's structure and ground state.", "Few compounds of Pa have been made, so a missing competing phase is likelier than usual.", "A partly filled 5f shell has several states in r²SCAN, and a calculation can end in one that is up to 0.1 eV per atom above the lowest, with another gap and another ranking of the magnetic orders.", "r²SCAN puts the filled 5f levels of plutonium too high and the empty ones too low, so the real gap may be much wider than r²SCAN's, as it was by 1.5 to 2 eV in our tests of three dioxides.", "The ground state's two gaps alone don't show whether spin–orbit coupling has inverted the bands.", "With spin–orbit coupling a gap in r²SCAN is usually too narrow, unless the bands are inverted, so it needn't be nearer the real one than the gap without.", "r²SCAN can choose the wrong magnetic order, or give one to a crystal that really has none."], "caution": "Some of these results are doubtful; see the notes after them.", "values": {"electron_mass_mₑ": 5.5, "electron_masses_by_direction_mₑ": {"along a": 1.9, "at 6° from the normal to the ac plane": 39, "at 2° from the normal to the ab plane": "over 50"}, "electron_density_of_states_mass_mₑ": 6.3, "effective_density_of_conduction_states_at_300_K_per_cm3": 4e+20, "conduction_bottom_at": "zone-boundary point k = (0.5, −0.5, 0)", "distance_to_the_next_conduction_band_of_its_spin_eV": 0.11, "distance_to_the_conduction_bottom_of_the_other_spin_eV": 0.64, "hole_mass_mₑ": 15, "hole_masses_by_direction_mₑ": {"along a": 5.9, "at 2° from c": 48, "normal to the ac plane": "over 50"}, "hole_density_of_states_mass_mₑ": 9.6, "effective_density_of_valence_states_at_300_K_per_cm3": 7.5e+20, "valence_top_at": "near k = (−0.49, 0.19, 0.48)", "distance_to_the_next_valence_band_of_its_spin_eV": 0.12, "distance_to_the_valence_top_of_the_other_spin_eV": 0.78}, "structure": {"cell": {"a": 4.159, "b": 5.735, "c": 7.957, "alpha": 97.28, "beta": 91.98, "gamma": 109.3}, "sites": [["Pa", "1a", 0, 0, 0], ["Pu", "1a", 0.3839, 0.6996, 0.308], ["Pu", "1a", 0.7651, 0.3903, 0.6249], ["O", "1a", 0.2324, 0.4005, 0.1531], ["O", "1a", 0.2691, 0.4104, 0.5938], ["O", "1a", 0.481, 0.941, 0.0565], ["O", "1a", 0.535, -0.0071, 0.46], ["O", "1a", 0.7351, 0.2341, 0.8158], ["O", "1a", 0.8181, 0.5487, 0.432], ["O", "1a", 0.9115, 0.7497, 0.7866], ["O", "1a", 0.9303, 0.8133, 0.2065]], "relaxed_in": "r²SCAN", "starting_structure": "a calculated one from the Alexandria database"}, "ground_state": {"method": "r²SCAN", "program": "dft", "energy_above_hull_meV_per_atom": 110, "magnetic_order": "ferromagnetic", "kind_of_order_is_decided_in_this_method": false}, "notes_on_the_results": {"notes": ["Electrons, whose edge lies at the zone-boundary point k = (0.5, −0.5, 0): 1.92 mₑ along a, 38.6 at 6° from the normal to the ac plane and 450 at 2° from the normal to the ab plane, with a harmonic mean of 5.46. Their density-of-states mass, that of one band with both spins which would hold as many carriers as all their valleys do, is 6.31 mₑ. At the edge's own wavevector, the next band of its spin lies 0.18 eV higher. Among the states within 0.1 eV of the edge, that vertical distance falls to about 0.11 eV. The other spin's edge lies about 0.64 eV higher.", "Holes, whose edge lies at a point near k = (−0.49, 0.19, 0.48): 5.93 mₑ along a, 47.6 at 2° from c and 250 normal to the ac plane, with a harmonic mean of 15.5. Their density-of-states mass, that of one band with both spins which would hold as many carriers as all their valleys do, is 9.62 mₑ. At the edge's own wavevector, the next band of its spin lies 0.16 eV lower. Among the states within 0.1 eV of the edge, that vertical distance falls to about 0.12 eV. The other spin's edge lies about 0.78 eV lower.", "HSE06 puts the valence top at zone-boundary point k = (0.5, 0, −0.5), so the holes' masses may differ from these.", "The gap of these bands, 0.62 eV, is well under HSE06's, 2.36, so their edges may be other states than the real ones, or have other shapes.", "The remaining notes are on the crystal's structure and ground state.", "The ground state's moments on plutonium are the spins alone, without the orbital moments that spin–orbit coupling brings. The real moments on plutonium, and their order, may be quite different, or they may vanish.", "The magnetic order is undecided, since the lowest states are too close to rank with confidence.", "The gap depends on the order: in r²SCAN and on the same k-points, another state, with opposed spins and no net moment, has a gap that is 0.05 eV wider."], "on_the_method": {"known_error": "We have no test on magnets or on bands as narrow as its electrons' and holes', whose masses depend strongly on the functional, and whose real carriers often hop as small polarons."}}, "run_times": {"this_property": ["r²SCAN single point with band energies, 5 runs (11 atoms, 216 k-points, spin-polarised): from 2.4 min (bands at 169 k-points) to 5.0 min (bands at 320 k-points) on 16 vCPUs (Intel Xeon), summing to 17 min.", "BoltzTraP2, band interpolation and Boltzmann transport (11 atoms, 6 bands, 423 irreducible k-points): 6 s on 4 vCPUs (AMD EPYC).", "Together these used 4.5 vCPU-hours."]}}